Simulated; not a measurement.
{"subject": "A step of wet etching: the Hf–O bond of Hf(OH)₃–OHf(OH)₃, attacked in water by HF₂⁻, with 6 further water molecules", "context": "The cluster is a free molecule that stands for one site of HfO₂, with no lattice to hold it. A metal starts with at most four neighbours here, fewer than it has in many solids, and so may react far more easily than its film. Its levels include its uptake of water, which is taken to be fast, so they aren't like for like with a nonmetal's. It can take up only the case's own few waters, which it shares with any second metal, so it may still have too few. The etchant is met in buffered and dilute HF. Clusters and etchants are crossed systematically, so this needn't be a workable etch, and one step's rate isn't a film's etch rate.", "cluster_smiles": "[OH][Hf]([OH])([OH])[O:2][Hf:1]([OH])([OH])[OH]", "etchant_smiles": "[F-:3].F", "numbered_atoms": "1 is the centre, 2 leaves it, and 3 or an atom like it attacks. Protons on N, O, S and halogens are free to move, so the names are of the starting forms.", "total_charge": -1, "method": {"search": "A learned potential (OrbMol-v2), with a correction for the solvent that we fitted to DFT, searched at random for the complexes, intermediates and saddles, with protons passing directly or by way of the other molecules. It kept only paths on which the named etchant breaks the named bond, though a water may bind the centre too, and which leave the cluster's other bonds whole. So an attack by another of the molecules, on another bond or on a capping group may be faster. It also left out structures with a further bridge to a metal, which can be much lower. Most of that search ran on a quicker network that we taught to copy the potential, which then refined the lowest. A second search tried more of the waters on each metal, and other ways of sharing them and their protons, at the minima and saddles of the likelier paths, and a third did so again at those that then seemed to decide the barrier. DFT converged those that seemed clearly lower, and ωB97M-V chose among them. B3LYP-D4 binds each of a metal's ligands about 10 kJ/mol more weakly than ωB97M-V. That, and its liking for H₃O⁺, were then allowed for in choosing those forms, the paths and the side wells. All structures are closed shells, so no path by way of radicals, or of the solid's own electrons and holes, was searched.", "structures_and_vibrations": "B3LYP-D4 in PySCF, in a C-PCM continuum of water with SMD's radii (but at least 2 Å for metals), then converged the lowest candidates, followed each saddle downhill to both its ends by relaxations in short steps, and gave the vibrations, by differences of its forces. Its basis is def2-SVP on H to F, and def2-TZVP on heavier atoms without the main groups' f functions, with diffuse functions on N, chalcogens and halogens. Every structure, vibration and energy here is from DFT or beyond. ", "energies": "Final energies are single points by PySCF, in the def2-TZVPD basis with density fitting, in SMD's continuum of water at 25 °C, with SMD18's radii for Br and I and at least 2 Å for each metal. Elements past Kr have def2's scalar-relativistic core potentials, and there is no other relativity, no spin–orbit coupling and no counterpoise correction. The second continuum is C-PCM, with 1.2 times the van der Waals radii (1.32 Å for H, and at least 2.4 Å for metals) and no surface tensions. The values in a vacuum are on the same structures. There most ions with two or more negative charges don't bind their last electrons, which only the basis holds in. CCSD(T) is a composite estimate of its basis limit in a vacuum, with ωB97M-V's solvation energy added: Hartree–Fock in quadruple zeta, MP2's correlation extrapolated from triple and quadruple zeta (both by PySCF), and Psi4's DLPNO-CCSD(T) less its local MP2 in triple zeta, with its normal cut-offs, but for a tight one on pairs and looser ones on triples. The bases are jun-cc-pV(n+d)Z for H, B to F and Al to Cl, cc-pwCVnZ for the d block, and aug-cc-pwCVnZ less its highest diffuse shell for the heavier p block, with core potentials from Cu on. The d block's outer cores and the heavier p block's d shells are correlated, and other cores are frozen. On 14 small reactions of ours, the local approximation was 0.014 eV (0.6% of their mean size) from canonical CCSD(T) on average, and at most 0.04 eV (3%), and bound every complex a little too weakly.", "charges_and_bond_orders": "Charges, Wiberg's bond orders (both in intrinsic atomic orbitals) and frontier levels are ωB97M-V's in SMD. Atoms are numbered by their lines in that point's own structure, and angles are in degrees.", "free_energies": "A free energy adds to each method's energy the zero-point and thermal terms of a rigid rotor and harmonic oscillator, with Grimme's free-rotor entropy for soft modes, at 1 mol/L. Each state is the lowest arrangement that was found for it, with no symmetry number or entropy of conformers, so values are for one bond. Changes of conformer and of hydrogen bonds, the moves of protons away from an intermediate's centre or within the reactants' and products' complexes, and a metal's uptake of water are all taken to be fast.", "barriers_and_rates": "The barrier is the largest rise in free energy along the path, from the separate reactants, their complex, or any intermediate that is reached before that rise's top. B3LYP-D4, with estimated thermal terms, judges which minima off the path are so reached. But where such a minimum seemed deep enough to raise the barrier, and its way in lay within about 30 kJ/mol of that top, ωB97M-V at 25 °C settles it for all methods. Every method's barrier is along the path that is lowest by ωB97M-V, which needn't be its own lowest. Rates are Eyring's, with no tunnelling or recrossing. The continuum is that of pure water at 25 °C at every temperature, which is a rough stand-in for a hot or concentrated bath, and its own entropy is counted in the energy. Bringing molecules together costs a gas's entropy here, so a barrier from the separate reactants probably grows too fast with temperature, by roughly 15 kJ/mol in 100 K, and these rates give no reliable activation energy."}, "known_errors": "These calculations missed their check against measurements, in every method. On 31 measured rates of molecules in water, ωB97M-V's barriers are 13 kJ/mol (17%) off on average, which is over a hundredfold in rate. It orders 49 of 53 clearly different pairs of molecules' rates rightly, but its differences are about as far off as the measured ones are large. Against 19 etch rates of Si, Ge and their compounds, each taken as one site's barrier, it's 27 kJ/mol (30%) off, and orders only 16 of 21 clear pairs rightly, so it doesn't predict selectivities. Its 22 activation energies are 30 kJ/mol (51%) too low on average. No molecule tested an oxidation, fluoride's attack on Si, or any bond of Si or Ge but Si–O, and nothing tested HfO₂, ZrO₂, a low-k film or any III–V compound but AlN. For metals, ωB97M-V's barriers are 15 kJ/mol (29%) too low on average for eight exchanges on dissolved Al and Ga. Against nine etch rates of metals' oxides they are 44 (54%) too low, and order only 8 of 14 clear pairs rightly. In our own tests, three new searches in place of the one, with an earlier and less thorough way of following them up, moved 102 barriers by 4 kJ/mol (6%) on average, 13 of them by over 10, and by at most 26. Converging and vibrating the structures again in a triple-zeta basis on every atom moved 21 smaller cases' barriers by 1.2 kJ/mol (1.4%) on average, and by at most 4. The forces leave out the grid's response. Adding it, on a finer grid, moved 34 structures' free energies by 0.3 kJ/mol on average (0.4% of a typical barrier), and by at most 3.", "separate_reactants": {"about": "The zero of every level is the cluster alone at 1 mol/L, and the etchant together with its waters at 1 mol/L, each in the continuum. Its metal has taken up no more water there, so the other levels include any that it then binds.", "cluster": {"centre": "Hf6", "centre's_charge": 1.86, "centre's_neighbours": [{"atoms": "Hf6–O5", "group": "O(Hf), which leaves", "length_ang": 1.968, "bond_order": 0.92, "charge": -0.86, "hydrogen_bonds_accepted": 0}, {"atoms": "Hf6–O7", "group": "OH", "length_ang": 1.984, "bond_order": 0.88, "charge": -0.87, "hydrogen_bonds_accepted": 0, "angle_from_the_leaving_atom": 113}, {"atoms": "Hf6–O8", "group": "OH", "length_ang": 2.009, "bond_order": 0.8, "charge": -0.87, "hydrogen_bonds_accepted": 1, "angle_from_the_leaving_atom": 103}, {"atoms": "Hf6–O9", "group": "OH", "length_ang": 1.998, "bond_order": 0.85, "charge": -0.88, "hydrogen_bonds_accepted": 0, "angle_from_the_leaving_atom": 109}], "highest_filled_eV": -10.87, "lowest_empty_eV": 0.514}, "etchant_with_its_waters": {"molecules": "HF₂⁻ + 6 H₂O", "highest_filled_eV": -11.17}}, "mechanism": "binding first: the metal takes a new group, beside its waters or in place of one, and the bond breaks afterwards", "lowest_path_found": [{"point": "the reactants' complex", "molecules": "Hf₂H₁₅O₁₁⁺ + 2 F⁻ + 2 H₂O", "free_energy_at_25_C_kJ_per_mol": {"ωB97M-V": -132.2, "PBE0-D3(BJ)": -104.3, "r²SCAN-D4": -124.9, "LC-ωPBE-D3(BJ)": -132.9, "ωB97M-V in C-PCM": -177.3}, "energy_without_thermal_terms_by_ωB97M-V_kJ_per_mol": -220.3, "centre": "Hf6", "centre's_charge": 1.72, "centre's_neighbours": [{"atoms": "Hf6–O5", "group": "OH(Hf), which leaves", "length_ang": 2.154, "bond_order": 0.49, "charge": -0.82, "hydrogen_bonds_accepted": 0}, {"atoms": "Hf6–O9", "group": "OH₂", "length_ang": 2.301, "bond_order": 0.32, "charge": -0.73, "hydrogen_bonds_accepted": 0, "angle_from_the_leaving_atom": 81}, {"atoms": "Hf6–O14", "group": "OH", "length_ang": 2.055, "bond_order": 0.71, "charge": -0.85, "hydrogen_bonds_accepted": 1, "angle_from_the_leaving_atom": 93}, {"atoms": "Hf6–O15", "group": "OH", "length_ang": 2.016, "bond_order": 0.84, "charge": -0.87, "hydrogen_bonds_accepted": 0, "angle_from_the_leaving_atom": 161}, {"atoms": "Hf6–O16", "group": "OH₂", "length_ang": 2.28, "bond_order": 0.35, "charge": -0.72, "hydrogen_bonds_accepted": 0, "angle_from_the_leaving_atom": 79}, {"atoms": "Hf6–O17", "group": "OH", "length_ang": 1.991, "bond_order": 0.9, "charge": -0.88, "hydrogen_bonds_accepted": 0, "angle_from_the_leaving_atom": 93}]}, {"point": "saddle 1", "what": "Between the two ends of its descents, Hf6–F10 forms.", "unstable_mode_per_cm": "114i", "that_mode_mostly_changes": ["Hf6–F10"], "free_energy_at_25_C_kJ_per_mol": {"ωB97M-V": -100.2, "PBE0-D3(BJ)": -66.4, "r²SCAN-D4": -93.7, "LC-ωPBE-D3(BJ)": -96.6, "ωB97M-V in C-PCM": -145.7}, "energy_without_thermal_terms_by_ωB97M-V_kJ_per_mol": -199.8, "centre": "Hf6", "centre's_charge": 1.73, "centre's_neighbours": [{"atoms": "Hf6–O5", "group": "OH(Hf), which leaves", "length_ang": 2.132, "bond_order": 0.5, "charge": -0.81, "hydrogen_bonds_accepted": 0}, {"atoms": "Hf6–O7", "group": "OH", "length_ang": 2.008, "bond_order": 0.85, "charge": -0.86, "hydrogen_bonds_accepted": 0, "angle_from_the_leaving_atom": 157}, {"atoms": "Hf6–O9", "group": "OH", "length_ang": 2.054, "bond_order": 0.74, "charge": -0.86, "hydrogen_bonds_accepted": 1, "angle_from_the_leaving_atom": 93}, {"atoms": "Hf6–F10", "group": "F", "length_ang": 2.846, "bond_order": 0.11, "charge": -0.71, "hydrogen_bonds_accepted": 3, "angle_from_the_leaving_atom": 77}, {"atoms": "Hf6–O14", "group": "OH₂", "length_ang": 2.312, "bond_order": 0.33, "charge": -0.75, "hydrogen_bonds_accepted": 0, "angle_from_the_leaving_atom": 81}, {"atoms": "Hf6–O15", "group": "OH₂", "length_ang": 2.292, "bond_order": 0.34, "charge": -0.75, "hydrogen_bonds_accepted": 0, "angle_from_the_leaving_atom": 81}, {"atoms": "Hf6–O17", "group": "OH", "length_ang": 2.074, "bond_order": 0.68, "charge": -0.84, "hydrogen_bonds_accepted": 1, "angle_from_the_leaving_atom": 96}]}, {"point": "intermediate 1", "what": "an intermediate with the bond whole, and a new group other than water on the metal", "molecules": "Hf₂H₁₃O₁₀F + F⁻ + 3 H₂O", "free_energy_at_25_C_kJ_per_mol": {"ωB97M-V": -155.2, "PBE0-D3(BJ)": -124.1, "r²SCAN-D4": -144.5, "LC-ωPBE-D3(BJ)": -154.2, "ωB97M-V in C-PCM": -208.7}, "energy_without_thermal_terms_by_ωB97M-V_kJ_per_mol": -241.9, "centre": "Hf6", "centre's_charge": 1.74, "centre's_neighbours": [{"atoms": "Hf6–O5", "group": "OH(Hf), which leaves", "length_ang": 2.166, "bond_order": 0.47, "charge": -0.82, "hydrogen_bonds_accepted": 0}, {"atoms": "Hf6–O7", "group": "OH", "length_ang": 2.039, "bond_order": 0.79, "charge": -0.9, "hydrogen_bonds_accepted": 0, "angle_from_the_leaving_atom": 167}, {"atoms": "Hf6–O9", "group": "OH", "length_ang": 2.126, "bond_order": 0.54, "charge": -0.84, "hydrogen_bonds_accepted": 2, "angle_from_the_leaving_atom": 84}, {"atoms": "Hf6–F10", "group": "F", "length_ang": 2.026, "bond_order": 0.62, "charge": -0.61, "hydrogen_bonds_accepted": 0, "angle_from_the_leaving_atom": 93}, {"atoms": "Hf6–O15", "group": "OH₂", "length_ang": 2.322, "bond_order": 0.31, "charge": -0.74, "hydrogen_bonds_accepted": 0, "angle_from_the_leaving_atom": 79}, {"atoms": "Hf6–O17", "group": "OH", "length_ang": 2.006, "bond_order": 0.85, "charge": -0.89, "hydrogen_bonds_accepted": 0, "angle_from_the_leaving_atom": 92}], "imaginary_modes_counted_as_real_per_cm": ["44i"]}, {"point": "saddle 2", "what": "Between the two ends of its descents, Hf6–F10 forms.", "unstable_mode_per_cm": "113i", "that_mode_mostly_changes": ["Hf6–F10"], "free_energy_at_25_C_kJ_per_mol": {"ωB97M-V": -132.9, "PBE0-D3(BJ)": -96.9, "r²SCAN-D4": -121.1, "LC-ωPBE-D3(BJ)": -128.7, "ωB97M-V in C-PCM": -181.2}, "energy_without_thermal_terms_by_ωB97M-V_kJ_per_mol": -219.8, "centre": "Hf6", "centre's_charge": 1.77, "centre's_neighbours": [{"atoms": "Hf6–O5", "group": "OH(Hf), which leaves", "length_ang": 2.126, "bond_order": 0.52, "charge": -0.81, "hydrogen_bonds_accepted": 0}, {"atoms": "Hf6–O7", "group": "OH₂", "length_ang": 2.318, "bond_order": 0.32, "charge": -0.74, "hydrogen_bonds_accepted": 0, "angle_from_the_leaving_atom": 82}, {"atoms": "Hf6–O8", "group": "OH₂", "length_ang": 2.242, "bond_order": 0.38, "charge": -0.76, "hydrogen_bonds_accepted": 0, "angle_from_the_leaving_atom": 82}, {"atoms": "Hf6–O9", "group": "OH", "length_ang": 2.005, "bond_order": 0.86, "charge": -0.86, "hydrogen_bonds_accepted": 0, "angle_from_the_leaving_atom": 158}, {"atoms": "Hf6–F10", "group": "F", "length_ang": 2.867, "bond_order": 0.1, "charge": -0.7, "hydrogen_bonds_accepted": 3, "angle_from_the_leaving_atom": 77}, {"atoms": "Hf6–F11", "group": "F", "length_ang": 2.026, "bond_order": 0.61, "charge": -0.58, "hydrogen_bonds_accepted": 1, "angle_from_the_leaving_atom": 91}, {"atoms": "Hf6–O15", "group": "OH", "length_ang": 2.053, "bond_order": 0.72, "charge": -0.83, "hydrogen_bonds_accepted": 1, "angle_from_the_leaving_atom": 99}]}, {"point": "intermediate 2", "what": "an intermediate with the bond whole, and a new group other than water on the metal", "molecules": "Hf₂H₁₁O₉F₂⁻ + 4 H₂O", "free_energy_at_25_C_kJ_per_mol": {"ωB97M-V": -191.7, "PBE0-D3(BJ)": -158.3, "r²SCAN-D4": -179.0, "LC-ωPBE-D3(BJ)": -189.4, "ωB97M-V in C-PCM": -249.8}, "energy_without_thermal_terms_by_ωB97M-V_kJ_per_mol": -273.2, "centre": "Hf6", "centre's_charge": 1.79, "centre's_neighbours": [{"atoms": "Hf6–O5", "group": "OH(Hf), which leaves", "length_ang": 2.156, "bond_order": 0.49, "charge": -0.81, "hydrogen_bonds_accepted": 0}, {"atoms": "Hf6–O7", "group": "OH", "length_ang": 2.047, "bond_order": 0.73, "charge": -0.86, "hydrogen_bonds_accepted": 1, "angle_from_the_leaving_atom": 95}, {"atoms": "Hf6–O8", "group": "OH₂", "length_ang": 2.248, "bond_order": 0.38, "charge": -0.74, "hydrogen_bonds_accepted": 0, "angle_from_the_leaving_atom": 83}, {"atoms": "Hf6–O9", "group": "OH", "length_ang": 2.059, "bond_order": 0.7, "charge": -0.88, "hydrogen_bonds_accepted": 1, "angle_from_the_leaving_atom": 87}, {"atoms": "Hf6–F10", "group": "F", "length_ang": 2.056, "bond_order": 0.55, "charge": -0.6, "hydrogen_bonds_accepted": 1, "angle_from_the_leaving_atom": 89}, {"atoms": "Hf6–F11", "group": "F", "length_ang": 2.01, "bond_order": 0.66, "charge": -0.59, "hydrogen_bonds_accepted": 0, "angle_from_the_leaving_atom": 167}]}, {"point": "saddle 3", "what": "Between the two ends of its descents, Hf6–O5 breaks.", "unstable_mode_per_cm": "99i", "that_mode_mostly_changes": ["O5–Hf6"], "free_energy_at_25_C_kJ_per_mol": {"ωB97M-V": -135.9, "PBE0-D3(BJ)": -99.7, "r²SCAN-D4": -126.8, "LC-ωPBE-D3(BJ)": -131.9, "ωB97M-V in C-PCM": -191.0}, "energy_without_thermal_terms_by_ωB97M-V_kJ_per_mol": -213.3, "centre": "Hf6", "centre's_charge": 1.79, "centre's_neighbours": [{"atoms": "Hf6–O5", "group": "OH(Hf), which leaves", "length_ang": 3.029, "bond_order": 0.09, "charge": -0.84, "hydrogen_bonds_accepted": 1}, {"atoms": "Hf6–O7", "group": "OH", "length_ang": 2.11, "bond_order": 0.59, "charge": -0.86, "hydrogen_bonds_accepted": 1, "angle_from_the_leaving_atom": 65}, {"atoms": "Hf6–O9", "group": "OH", "length_ang": 2.092, "bond_order": 0.67, "charge": -0.87, "hydrogen_bonds_accepted": 1, "angle_from_the_leaving_atom": 136}, {"atoms": "Hf6–F10", "group": "F", "length_ang": 2.032, "bond_order": 0.61, "charge": -0.62, "hydrogen_bonds_accepted": 0, "angle_from_the_leaving_atom": 144}, {"atoms": "Hf6–F11", "group": "F", "length_ang": 2.068, "bond_order": 0.53, "charge": -0.6, "hydrogen_bonds_accepted": 1, "angle_from_the_leaving_atom": 60}, {"atoms": "Hf6–O15", "group": "OH₂", "length_ang": 2.268, "bond_order": 0.37, "charge": -0.72, "hydrogen_bonds_accepted": 0, "angle_from_the_leaving_atom": 77}, {"atoms": "Hf6–O17", "group": "OH", "length_ang": 2.079, "bond_order": 0.66, "charge": -0.85, "hydrogen_bonds_accepted": 1, "angle_from_the_leaving_atom": 84}]}, {"point": "the products' complex", "molecules": "HfH₈O₆ + HfH₅O₄F₂⁻ + 3 H₂O", "free_energy_at_25_C_kJ_per_mol": {"ωB97M-V": -178.4, "PBE0-D3(BJ)": -145.4, "r²SCAN-D4": -165.2, "LC-ωPBE-D3(BJ)": -177.4, "ωB97M-V in C-PCM": -245.8}, "energy_without_thermal_terms_by_ωB97M-V_kJ_per_mol": -244.1, "centre": "Hf6", "centre's_charge": 1.76, "centre's_neighbours": [{"atoms": "Hf6–O5", "group": "OH(Hf), which leaves", "length_ang": 4.191, "bond_order": 0, "charge": -0.86, "hydrogen_bonds_accepted": 1}, {"atoms": "Hf6–O7", "group": "OH", "length_ang": 2.089, "bond_order": 0.62, "charge": -0.86, "hydrogen_bonds_accepted": 1}, {"atoms": "Hf6–O9", "group": "OH", "length_ang": 2.031, "bond_order": 0.79, "charge": -0.9, "hydrogen_bonds_accepted": 0}, {"atoms": "Hf6–F10", "group": "F", "length_ang": 2.065, "bond_order": 0.54, "charge": -0.6, "hydrogen_bonds_accepted": 1}, {"atoms": "Hf6–F11", "group": "F", "length_ang": 2.033, "bond_order": 0.61, "charge": -0.62, "hydrogen_bonds_accepted": 0}, {"atoms": "Hf6–O15", "group": "OH₂", "length_ang": 2.264, "bond_order": 0.37, "charge": -0.74, "hydrogen_bonds_accepted": 0}, {"atoms": "Hf6–O17", "group": "OH", "length_ang": 2.079, "bond_order": 0.64, "charge": -0.87, "hydrogen_bonds_accepted": 1}]}], "barrier": {"at_25_C_kJ_per_mol": {"ωB97M-V": 55.8, "PBE0-D3(BJ)": 58.6, "r²SCAN-D4": 52.2, "LC-ωPBE-D3(BJ)": 57.5, "ωB97M-V in C-PCM": 58.8}, "range_over_the_methods_kJ_per_mol": 6.6, "that_range_as_percent_of_ωB97M-V's_barrier": 12, "by_ωB97M-V_it_runs": "from intermediate 2 to saddle 3", "its_parts_by_ωB97M-V_kJ_per_mol": {"energy_in_a_vacuum": 65.8, "the_continuum": -5.9, "zero_point_energy": -5.5, "thermal_enthalpy": -0.2, "minus_T_times_entropy": 1.5}, "the_same_rise_by_the_structures'_B3LYP-D4_kJ_per_mol": 60.1}, "rates": [{"celsius": 25, "barrier_by_ωB97M-V_kJ_per_mol": 55.8, "log10_of_the_rate_per_second_with_1_mol_per_L_of_etchant": {"ωB97M-V": 3.0, "PBE0-D3(BJ)": 2.5, "r²SCAN-D4": 3.6, "LC-ωPBE-D3(BJ)": 2.7, "ωB97M-V in C-PCM": 2.5}}, {"celsius": 80, "barrier_by_ωB97M-V_kJ_per_mol": 56.1, "log10_of_the_rate_per_second_with_1_mol_per_L_of_etchant": {"ωB97M-V": 4.6, "PBE0-D3(BJ)": 4.1, "r²SCAN-D4": 5.1, "LC-ωPBE-D3(BJ)": 4.3, "ωB97M-V in C-PCM": 4.1}}], "other_minima": [{"point": "intermediate 3", "what": "an intermediate with the bond whole, and a new group other than water on the metal", "molecules": "Hf₂H₁₁O₉F₂⁻ + 4 H₂O", "free_energy_at_25_C_kJ_per_mol": {"ωB97M-V": -174.4, "PBE0-D3(BJ)": -144.5, "r²SCAN-D4": -163.1, "LC-ωPBE-D3(BJ)": -172.7, "ωB97M-V in C-PCM": -244.9}, "energy_without_thermal_terms_by_ωB97M-V_kJ_per_mol": -257.2, "centre": "Hf6", "centre's_charge": 1.73, "centre's_neighbours": [{"atoms": "Hf6–O5", "group": "O(Hf), which leaves", "length_ang": 1.994, "bond_order": 0.84, "charge": -0.88, "hydrogen_bonds_accepted": 0}, {"atoms": "Hf6–O7", "group": "OH", "length_ang": 2.065, "bond_order": 0.7, "charge": -0.86, "hydrogen_bonds_accepted": 1, "angle_from_the_leaving_atom": 92}, {"atoms": "Hf6–O8", "group": "OH₂", "length_ang": 2.311, "bond_order": 0.33, "charge": -0.74, "hydrogen_bonds_accepted": 0, "angle_from_the_leaving_atom": 88}, {"atoms": "Hf6–O9", "group": "OH", "length_ang": 2.124, "bond_order": 0.56, "charge": -0.86, "hydrogen_bonds_accepted": 2, "angle_from_the_leaving_atom": 89}, {"atoms": "Hf6–F10", "group": "F", "length_ang": 2.036, "bond_order": 0.6, "charge": -0.62, "hydrogen_bonds_accepted": 0, "angle_from_the_leaving_atom": 96}, {"atoms": "Hf6–F11", "group": "F", "length_ang": 2.063, "bond_order": 0.55, "charge": -0.65, "hydrogen_bonds_accepted": 0, "angle_from_the_leaving_atom": 173}]}], "ways_into_side_wells": [{"from": "intermediate 2", "to": "intermediate 3", "point": "saddle 4", "what": "Between the two ends of its descents, H32 moves from O15 to O3 and H36 moves from O5 to O15.", "unstable_mode_per_cm": "581i", "that_mode_mostly_changes": ["O15–H36", "O5–H36"], "free_energy_at_25_C_kJ_per_mol": {"ωB97M-V": -147.6, "PBE0-D3(BJ)": -120.9, "r²SCAN-D4": -145.8, "LC-ωPBE-D3(BJ)": -149.0, "ωB97M-V in C-PCM": -200.2}, "energy_without_thermal_terms_by_ωB97M-V_kJ_per_mol": -229.8, "centre": "Hf6", "centre's_charge": 1.77, "centre's_neighbours": [{"atoms": "Hf6–O5", "group": "OH(Hf), which leaves", "length_ang": 2.102, "bond_order": 0.57, "charge": -0.85, "hydrogen_bonds_accepted": 0}, {"atoms": "Hf6–O7", "group": "OH", "length_ang": 2.025, "bond_order": 0.8, "charge": -0.89, "hydrogen_bonds_accepted": 0, "angle_from_the_leaving_atom": 96}, {"atoms": "Hf6–O8", "group": "OH₂", "length_ang": 2.304, "bond_order": 0.33, "charge": -0.74, "hydrogen_bonds_accepted": 0, "angle_from_the_leaving_atom": 84}, {"atoms": "Hf6–O9", "group": "OH", "length_ang": 2.087, "bond_order": 0.63, "charge": -0.85, "hydrogen_bonds_accepted": 2, "angle_from_the_leaving_atom": 88}, {"atoms": "Hf6–F10", "group": "F", "length_ang": 2.057, "bond_order": 0.56, "charge": -0.6, "hydrogen_bonds_accepted": 1, "angle_from_the_leaving_atom": 93}, {"atoms": "Hf6–F11", "group": "F", "length_ang": 2.028, "bond_order": 0.62, "charge": -0.61, "hydrogen_bonds_accepted": 0, "angle_from_the_leaving_atom": 167}], "other_changing_bonds": [{"atoms": "O3–H32", "length_ang": 1.033, "bond_order": 0.64}, {"atoms": "O5–H36", "length_ang": 1.141, "bond_order": 0.48}, {"atoms": "O15–H32", "length_ang": 1.525, "bond_order": 0.2}, {"atoms": "O15–H36", "length_ang": 1.307, "bond_order": 0.35}]}], "net_reaction": {"about": "That bond's reaction with the neutral reagent, between separate molecules in the continuum with no explicit water, each at 1 mol/L but for water, which is pure. Against eight measured equilibria, ωB97M-V's net reactions are 28 kJ/mol (109%) too favourable for the four in which HF replaces a borate's OH, and 6 (47%) off on average for the rest. Against the NBS tables (Wagman et al., J. Phys. Chem. Ref. Data 11, Suppl. 2, 1982), ωB97M-V in SMD hydrates a lone HF 14 kJ/mol (43%) too weakly, and a water 4 kJ/mol (16%) too strongly, which by itself makes the side with HF too high.", "smiles": "F + [OH][Hf]([OH])([OH])[O][Hf]([OH])([OH])[OH] >> [OH][Hf]([OH])([OH])[F] + [OH][Hf]([OH])([OH])[OH]", "free_energy_at_25_C_kJ_per_mol": {"ωB97M-V": -49.7, "PBE0-D3(BJ)": -47.3, "r²SCAN-D4": -50.1, "LC-ωPBE-D3(BJ)": -52.9, "CCSD(T)": -40.8, "ωB97M-V in C-PCM": -46.7}, "energy_without_thermal_terms_by_ωB97M-V_kJ_per_mol": -29.5}, "other_saddles_or_held_points": {"about": "These are the structures' own B3LYP-D4 energies, with no thermal terms, above the reactants' complex. None is on the paths above.", "list": [{"between": ["the products' complex", "an intermediate with the bond whole, and a new group other than water on the metal"], "is_a_saddle": true, "energy_kJ_per_mol": 4.1, "changing_bonds_ang": ["O–Hf 3.06"]}, {"between": ["intermediate 2", "an intermediate with the bond whole, and a new group other than water on the metal"], "is_a_saddle": true, "energy_kJ_per_mol": 9.0, "changing_bonds_ang": ["O–H 1.57", "O–H 1.28", "O–H 1.02", "O–H 1.16"]}, {"between": ["intermediate 1", "an intermediate with the bond whole, and a new group other than water on the metal"], "is_a_saddle": true, "energy_kJ_per_mol": 12.3, "changing_bonds_ang": ["O–H 1.04", "O–H 1.13", "O–H 1.50", "O–H 1.31"]}, {"between": ["intermediate 3", "an intermediate with the bond whole, and a new group other than water on the metal"], "is_a_saddle": true, "energy_kJ_per_mol": 36.5, "changing_bonds_ang": ["Hf–F 3.44"]}, {"between": ["the reactants' complex", "an intermediate with the bond whole, and a new group other than water on the metal"], "is_a_saddle": true, "energy_kJ_per_mol": 40.2, "changing_bonds_ang": ["Hf–F 3.03"]}, {"between": ["the products' complex", "intermediate 1"], "is_a_saddle": true, "energy_kJ_per_mol": 47.2, "changing_bonds_ang": ["O–Hf 3.31"]}]}, "starts_in_the_search": 9612, "series": ["M(OH)₃–OM(OH)₃, in which what changes is the element M", "Hf(OH)₃ bound to a metal through O, in which what changes is the group that leaves", "Hf(OH)₃–OHf(OH)₃ with each etchant"], "structures_ang": {"the separate cluster": ["O -1.800 1.002 2.934", "Hf -0.548 -0.175 1.911", "O -1.511 -1.560 0.855", "O 0.728 -0.978 3.224", "O 0.408 0.819 0.498", "Hf 0.603 0.547 -1.441", "O 2.437 0.015 -1.981", "O -0.698 -0.933 -1.832", "O 0.066 2.229 -2.377", "H -2.575 1.449 2.565", "H -1.360 -1.530 -0.115", "H 1.362 -1.684 3.034", "H 3.184 -0.222 -1.414", "H -0.691 -1.492 -2.621", "H 0.396 2.512 -3.241"], "the reactants' complex": ["O 0.616 0.337 -2.958", "Hf -0.540 -0.983 -1.889", "O 0.711 -2.565 -1.868", "O -1.895 -2.045 -0.394", "O 0.320 -0.205 -0.049", "Hf 0.887 1.763 0.616", "O -2.260 -0.255 2.531", "O -1.731 -1.636 -3.363", "O 2.103 1.686 -1.336", "F -3.608 -0.258 0.226", "F -0.442 -2.071 1.755", "O 2.044 -1.850 2.434", "O -2.016 0.709 -1.521", "O -0.514 2.688 -0.567", "O 2.017 3.333 1.184", "O 2.613 0.522 1.441", "O -0.254 1.645 2.244", "H 0.250 0.873 -3.677", "H 1.412 -2.695 -1.215", "H 1.585 1.169 -2.043", "H -2.811 -0.207 1.709", "H -1.612 -0.974 2.337", "H 2.983 1.282 -1.283", "H 0.139 -0.827 0.694", "H 2.540 -2.568 2.014", "H -2.659 -1.445 -0.127", "H -2.707 0.453 -0.834", "H -2.658 -1.546 -3.614", "H -0.244 3.246 -1.310", "H -1.527 1.508 -1.162", "H 2.422 -0.398 1.808", "H 2.956 3.541 1.106", "H 3.187 0.968 2.084", "H 1.087 -2.011 2.196", "H -1.390 -2.203 0.454", "H -1.003 1.018 2.377"], "saddle 1": ["O -1.671 -0.961 2.200", "Hf -1.351 -1.702 0.064", "O 0.067 -3.045 0.529", "O -1.159 -1.816 -1.978", "O 0.136 -0.168 0.206", "Hf 0.586 1.597 -0.902", "O 1.662 2.821 -2.075", "O -2.722 0.112 -0.339", "O -0.054 2.823 0.616", "F 2.803 -0.101 -1.452", "F 1.821 -0.119 2.286", "O -0.367 1.242 2.914", "O -2.963 -2.833 0.362", "O 2.461 1.554 0.449", "O 0.581 0.087 -2.626", "O 2.757 -1.964 0.505", "O -1.331 1.897 -1.636", "H -2.564 -0.993 2.575", "H 1.009 -2.772 0.495", "H 2.784 -1.348 -0.268", "H 2.538 2.747 -2.474", "H -2.258 0.845 -0.866", "H -0.884 3.303 0.493", "H -1.253 -0.089 2.484", "H -0.336 1.848 2.133", "H 0.500 0.769 2.850", "H -3.749 -3.013 0.888", "H -3.549 -0.087 -0.803", "H 2.299 0.989 1.264", "H 2.970 0.957 -0.157", "H 1.491 -0.263 -2.431", "H -0.064 -0.663 -2.450", "H 2.507 -1.371 1.249", "H 0.697 -0.257 1.014", "H -1.936 -1.721 -2.547", "H -1.458 1.694 -2.574"], "intermediate 1": ["O 0.115 -0.603 3.089", "Hf -0.932 -1.198 1.407", "O -0.207 -3.076 1.178", "O -1.842 -1.226 -0.648", "O 0.747 -0.332 0.348", "Hf 1.777 1.559 0.108", "O 2.541 3.441 0.287", "O -1.793 0.903 1.296", "O -0.184 2.367 -0.029", "F 3.565 0.766 0.636", "F -0.576 -2.394 -2.508", "O 1.526 -2.701 -0.969", "O -2.637 -1.675 2.323", "O 0.178 -0.135 -3.484", "O 1.383 1.568 2.396", "O -1.736 1.152 -1.942", "O 2.042 1.241 -1.855", "H -0.343 -0.563 3.941", "H -0.734 -3.886 1.181", "H -1.354 -1.766 -1.356", "H 2.032 4.261 0.327", "H -1.180 1.571 0.817", "H -0.309 3.321 0.070", "H -1.175 1.671 -1.313", "H 0.796 -2.628 -1.637", "H 1.043 -3.022 -0.174", "H -3.494 -1.343 2.615", "H -2.032 1.291 2.150", "H -0.093 -1.051 -3.179", "H 0.238 -0.175 -4.449", "H 2.151 1.727 2.964", "H 0.919 0.739 2.752", "H -1.097 0.804 -2.604", "H 1.139 -1.030 -0.227", "H -1.915 -0.321 -1.066", "H 1.441 0.744 -2.447"], "saddle 2": ["O -2.629 -1.109 0.577", "Hf -1.572 0.477 1.316", "O -2.242 1.965 0.027", "O -2.873 1.051 2.767", "O -0.105 -0.105 -0.203", "Hf 2.017 -0.025 -0.299", "O 1.633 -1.142 -2.294", "O 1.821 -1.298 1.536", "O 3.891 -0.677 -0.592", "F 1.456 -2.833 -0.447", "F 1.922 1.543 -1.579", "O -0.371 -0.584 2.674", "O -0.857 -0.228 -2.923", "O -0.700 2.389 -2.193", "O 2.364 1.403 1.135", "O -1.185 -3.319 -0.355", "O -0.051 2.125 1.908", "H -3.494 -1.349 0.937", "H 0.225 2.217 -1.924", "H -2.905 0.687 3.661", "H -1.646 -0.523 -3.400", "H 1.640 -2.150 1.060", "H 4.233 -1.383 -1.155", "H -0.225 -3.092 -0.369", "H -0.179 -0.211 3.546", "H 0.966 -1.057 2.048", "H -0.919 0.758 -2.835", "H 0.764 -0.901 -2.697", "H -1.650 -2.519 -0.018", "H 1.501 -2.024 -1.848", "H 2.790 2.230 0.866", "H -2.510 2.833 0.357", "H 0.898 1.884 1.667", "H -1.237 2.269 -1.365", "H -0.224 2.975 1.474", "H -0.546 -0.278 -1.060"], "intermediate 2": ["O -2.014 -1.994 1.241", "Hf -1.524 -0.014 1.393", "O -2.678 0.468 -0.277", "O -2.912 0.585 2.732", "O 0.171 -0.063 0.014", "Hf 2.256 -0.533 -0.268", "O 2.150 -0.584 -2.311", "O 2.228 -0.694 1.974", "O 2.625 1.491 -0.180", "F 1.781 -2.533 -0.299", "F 4.202 -0.993 -0.064", "O -0.074 -0.366 2.888", "O -0.352 -1.317 -3.185", "O 0.434 2.980 -0.751", "O -1.137 1.225 -2.319", "O -0.823 -3.082 -1.017", "O -0.849 2.205 1.440", "H -1.764 -2.608 1.947", "H -3.556 0.859 -0.177", "H -3.064 1.458 3.116", "H 2.382 0.207 -2.817", "H 2.650 -1.464 2.384", "H 3.496 1.897 -0.288", "H 0.119 -2.980 -0.769", "H -0.108 0.092 3.739", "H 1.290 -0.569 2.422", "H -0.649 -1.916 -2.462", "H 0.578 -1.096 -2.927", "H 1.281 2.486 -0.583", "H -0.041 2.434 -1.416", "H -0.924 0.364 -2.749", "H -1.831 0.997 -1.642", "H -1.306 -2.697 -0.245", "H -1.533 2.855 1.661", "H -0.379 2.549 0.618", "H -0.127 0.350 -0.820"], "saddle 3": ["O 2.590 -1.652 -1.914", "Hf 1.202 -2.359 -0.577", "O 2.203 -3.909 0.293", "O -0.213 -2.530 1.187", "O -0.098 -0.738 -0.762", "Hf -0.543 1.569 1.150", "O -1.231 -0.300 1.847", "O 2.381 -1.018 0.869", "O -0.890 3.626 0.989", "F -0.885 2.048 3.095", "F 0.296 1.906 -0.710", "O -2.606 3.947 -1.030", "O 0.184 -3.573 -1.837", "O 2.718 1.138 -1.874", "O -2.518 1.446 0.044", "O -2.672 -0.871 -1.262", "O 1.447 1.253 1.664", "H 2.582 -1.974 -2.826", "H 2.396 -4.093 1.221", "H 0.069 -3.018 1.974", "H -1.614 -0.298 2.735", "H 3.330 -0.920 0.705", "H -1.233 4.053 1.786", "H -3.071 -1.566 -0.717", "H -2.116 4.078 -1.856", "H -1.914 3.975 -0.307", "H -0.475 -3.241 -2.461", "H 2.030 -0.104 1.153", "H 2.656 0.153 -1.885", "H 1.899 1.437 -1.432", "H -2.697 2.226 -0.537", "H -2.704 0.607 -0.467", "H -1.683 -0.928 -1.085", "H 0.188 0.024 -1.285", "H -0.640 -1.640 1.497", "H 1.633 1.244 2.615"], "the products' complex": ["O 1.626 -2.650 -1.633", "Hf 0.015 -2.459 -0.381", "O 0.663 -3.714 1.105", "O -1.635 -1.953 1.071", "O -0.743 -0.806 -1.444", "Hf -1.663 2.017 1.513", "O -2.811 0.304 1.182", "O 1.146 -0.820 0.692", "O -2.233 2.486 3.405", "F -0.405 3.636 1.265", "F -3.151 3.134 0.693", "O 2.746 0.814 -0.720", "O -1.193 -3.821 -1.271", "O 1.362 3.252 -0.696", "O -0.885 1.583 -0.568", "O 2.394 -0.537 -3.091", "O -0.133 0.820 2.251", "H 2.344 -3.270 -1.444", "H 1.140 -3.442 1.900", "H -2.121 -1.046 1.113", "H -3.588 0.320 0.606", "H 1.749 -0.226 0.165", "H -2.953 3.087 3.638", "H 2.137 -1.370 -2.605", "H 2.297 1.686 -0.749", "H 2.660 0.434 -1.627", "H -1.051 -4.214 -2.142", "H 0.646 -0.210 1.326", "H 0.824 3.580 0.062", "H 1.425 3.986 -1.324", "H -0.080 2.062 -0.857", "H -0.830 0.622 -0.931", "H 3.216 -0.755 -3.555", "H -1.425 -0.971 -2.110", "H -1.587 -2.303 1.973", "H 0.098 0.742 3.187"], "intermediate 3": ["O -2.257 -1.720 1.097", "Hf -1.697 0.224 0.695", "O -2.572 0.098 -1.438", "O -3.520 1.089 1.095", "O -0.031 -0.274 -0.273", "Hf 1.758 -0.945 -0.841", "O 1.561 -0.107 -2.717", "O 1.916 -2.010 1.204", "O 2.664 0.705 0.143", "F 1.118 -2.795 -1.399", "F 3.687 -1.586 -1.196", "O -0.820 0.615 2.510", "O 1.869 0.259 2.729", "O 1.385 2.984 -0.242", "O -0.903 0.605 -3.432", "O -0.303 -3.429 1.725", "O -1.163 2.359 0.005", "H -3.082 -1.904 1.567", "H -3.386 0.592 -1.617", "H -4.113 1.654 0.585", "H 2.208 -0.255 -3.422", "H 1.114 -2.576 1.395", "H 3.627 0.787 0.100", "H -0.386 -4.191 1.131", "H -1.264 1.132 3.195", "H 1.920 -1.315 1.912", "H 0.890 0.422 2.701", "H 2.193 0.581 1.851", "H 1.907 2.134 -0.119", "H 1.576 3.272 -1.148", "H -1.127 0.115 -4.237", "H -1.949 0.274 -2.206", "H -1.061 -2.822 1.480", "H -1.598 3.091 0.468", "H -0.193 2.611 -0.096", "H 0.033 0.327 -3.204"], "saddle 4": ["O -2.322 -1.800 0.745", "Hf -1.634 0.112 0.676", "O -2.631 0.564 -1.329", "O -3.271 0.977 1.472", "O -0.057 -0.260 -0.652", "Hf 1.840 -1.166 -0.678", "O 2.191 -0.869 -2.651", "O 1.336 -1.753 1.492", "O 2.645 0.658 -0.062", "F 1.059 -3.010 -1.146", "F 3.599 -2.080 -0.251", "O -0.441 0.004 2.362", "O 1.835 1.624 2.399", "O 1.110 2.643 -1.201", "O -0.538 1.056 -2.649", "O -0.453 -3.777 1.005", "O -0.895 2.282 0.487", "H -3.226 -2.033 0.998", "H -3.305 1.260 -1.332", "H -3.766 1.785 1.285", "H 2.461 -0.005 -2.991", "H 0.775 -2.571 1.487", "H 3.605 0.782 -0.087", "H -0.022 -3.739 0.127", "H -0.821 -0.216 3.224", "H 0.741 -1.074 1.928", "H 0.993 1.126 2.491", "H 2.170 1.313 1.524", "H 1.737 1.976 -0.821", "H 0.614 2.138 -1.898", "H -0.350 0.572 -3.465", "H -1.906 0.819 -2.020", "H -1.188 -3.114 0.930", "H -1.555 2.981 0.362", "H -0.125 2.488 -0.130", "H -0.206 0.306 -1.631"]}, "run_times": ["search by a learned potential (OrbMol-v2) plus a model of solvation (36 atoms): 1,432 s on 32 vCPUs (AMD EPYC).", "convergence of saddles, with the descents to their ends, by B3LYP-D4 in C-PCM water, in PySCF, 20 runs (36 atoms): 718 to 3,145 s each on 16 vCPUs (AMD EPYC, Intel Xeon).", "relaxation of the lowest candidates by B3LYP-D4 in C-PCM water, in PySCF, 7 runs (36 atoms): 510 to 1,731 s each on 16 vCPUs (AMD EPYC, Intel Xeon).", "search by a learned potential (OrbMol-v2) plus a model of solvation, 5 runs (15 to 36 atoms): 150 to 3,791 s each on 16 vCPUs (AMD EPYC, Intel Xeon).", "vibrations by B3LYP-D4 in C-PCM water, in PySCF, 20 runs (36 atoms): 915 to 1,883 s each on 32 vCPUs (AMD EPYC, Intel Xeon).", "def2-TZVPD single points in PySCF, in four functionals in SMD water, and in ωB97M-V also in C-PCM and a vacuum, 18 runs (36 atoms): 904 to 1,576 s each on 16 vCPUs (AMD EPYC, Intel Xeon).", "relaxation of the lowest candidates by B3LYP-D4 in C-PCM water, in PySCF (15 atoms): 427 s on 8 vCPUs (AMD EPYC).", "vibrations by B3LYP-D4 in C-PCM water, in PySCF, 3 runs (15 to 21 atoms): 311 to 367 s each on 16 vCPUs (AMD EPYC, Intel Xeon).", "relaxation of the lowest candidates by B3LYP-D4 in C-PCM water, in PySCF, 5 runs (2 to 21 atoms): 12 to 281 s each on 4 vCPUs (AMD EPYC).", "def2-TZVPD single points in PySCF, in four functionals in SMD water, and in ωB97M-V also in C-PCM and a vacuum, 6 runs (2 to 21 atoms): 11 to 422 s each on 4 vCPUs (AMD EPYC).", "search by a learned potential (OrbMol-v2) plus a model of solvation, 3 runs (2 to 9 atoms): 11 to 290 s each on 4 vCPUs (AMD EPYC).", "vibrations by B3LYP-D4 in C-PCM water, in PySCF, 3 runs (2 to 9 atoms): 7 to 174 s each on 4 vCPUs (AMD EPYC)."]}